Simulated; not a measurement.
{"formula": "ZrRh", "space_group": "Cmcm", "property": "orbital make-up of the electronic states", "method": {"name": "r²SCAN, with Löwdin's projections of the states", "program": "our DFT code", "known_error": "In our tests on 61 crystals, our DFT code and VASP agreed within 0.05 eV on a centre and 1 point on a share nine times in ten, but another choice of orbitals often changes a share by 10 to 60% of itself, and typically moves a centre by 0.1 eV, or by 0.3 for an early metal's d and 0.7 for a metal's p."}, "notes": ["Our DFT code projects the states on free atoms' orbitals, made orthogonal by Löwdin's method, and our own script averages over energy, so counts and shares are approximate.", "A shell's centre is the mean energy of the middle 80% of its filled states, over all its element's atoms, and its marks are the means around their 10% and 90% points. Its count includes its share of the bonds, so a formally empty shell has one too.", "Energies are from the Fermi level, and states are counted down to −12 eV, or −17 for Zr 4d. A shell may have gaps between its marks, so its centre is a mean and needn't be a level. Weight in a distant band can pull a mark far out, and the centre too.", "Densities of states are of both spins, and are converged to about 5%, except beside narrow peaks and in dips. Those at the Fermi level are averaged over about 0.1 eV, so beside a steep edge they take in its tail.", "The rest of the states lies in shells that aren't named, such as most elements' outer s, or in no orbital, as between the atoms. Most metals' empty p shells aren't projected on, so their neighbours' counts and shares take in part of that weight."], "caution": "The crystal's structure or ground state is in some doubt; see the notes after the results.", "structure": {"cell": {"a": 3.218, "b": 10.055, "c": 4.453}, "sites": [["Zr", "4c", 0, 0.1403, 0.25], ["Rh", "4c", 0, 0.4067, 0.25]], "relaxed_in": "r²SCAN", "starting_structure": "a calculated one from the Alexandria database"}, "values": {"filled_shells": {"Zr 4d": {"electrons_per_atom": 2.9, "centre_eV": -2.58, "lower_mark_eV": -4.4, "upper_mark_eV": -0.4}, "Rh 4d": {"electrons_per_atom": 8.3, "centre_eV": -2.96, "lower_mark_eV": -4.3, "upper_mark_eV": -1.6}}, "states_at_the_fermi_level_per_eV_per_atom": 0.7, "mean_states_per_eV_per_atom_in_ranges_from_the_fermi_level": {"−1.5 to 0 eV": 0.6, "−0.3 to 0 eV": 0.69, "0 to 0.3 eV": 0.75, "0 to 1.5 eV": 0.75}, "shares_at_the_fermi_level_percent": {"Zr 4d": 59, "Rh 4d": 21, "the rest": 20}, "states_at_the_fermi_level_per_eV_per_atom_of_its_element": {"Zr 4d": 0.83, "Rh 4d": 0.29}}, "ground_state": {"method": "r²SCAN", "program": "our DFT code", "energy_above_hull_meV_per_atom": 20, "magnetic_order": "none"}, "notes_on_the_results": {"notes": ["Within 1.5 eV of the Fermi level the density of states, per eV and atom and averaged over about 0.1 eV, is highest (1.17) at +1.10 eV. Within 1.5 eV of the Fermi level it is lowest (0.31) at +0.75 eV.", "The remaining notes are on the crystal's structure and ground state.", "The crystal's relaxation began in space group P2_1/m with 4 atoms in the primitive cell, and ended within 0.03 Å of the higher symmetry of space group Cmcm.", "The crystal lies 20 meV per atom above another structure of this formula, one from the Materials Project in space group Pnma."]}, "run_times": {"this_property": ["Our DFT code, r²SCAN single point with density of states (4 atoms, 672 k-points, 4,095-point k-mesh for the density of states): 24 s on 16 vCPUs (Intel Xeon)."]}}